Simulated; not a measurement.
{"material": "amorphous Sb₁₅Se₅₁S₃₄", "nominal_atomic_percent": {"S": 34.0, "Sb": 15.0, "Se": 51.0}, "how_its_cells_were_made": "A learned potential (a NEP) cooled 6 melts of about 100 atoms (starting temperature 1200 K) at 0.7 K/ps, under 0.3 GPa, and another, PET-MAD, annealed them. VASP, in r²SCAN+rVV10 without spin, then relaxed each glass's atoms and volume at 0 K. The melts were cooled under a load, which was chosen to bring six trial glasses near their measured densities. So fast a quench leaves more disorder than a real glass has, and the composition may really crystallise or unmix.", "cells": 6, "density": {"method": "The volume that VASP's r²SCAN+rVV10 gave after the learned potential's quench.", "known_error": "It was about 4% under the measured density in 32 chalcogenide glasses and films.", "g_per_cm3": 3.97}, "thermal_conductivity": {"method": "Calculated by the harmonic theory of Allen and Feldman, in r²SCAN+rVV10 without spin, by our plane-wave PAW DFT code. That relaxed each cell's atoms again at its volume, to 0.003 eV/Å, and found its force constants by perturbation theory, at 300 eV and Γ. They were interpolated to 4×4×4 wavevectors, with the long-ranged forces of the Born charges. Those forces are left out in cells 2, 3 and 6, where the filled and empty levels at that k-point, which may be a defect's, lie within 0.5 eV, and the levels there are smeared by 0.05 eV. A mode's diffusivity sums its couplings to the others by the heat flux, and we gave that sum's delta function a Gaussian's standard deviation of 0.39 to 0.42 meV, which is four spacings of the lower half of the modes. The modes have Bose–Einstein statistics, and the structure is frozen at every temperature. Anharmonicity, the long free paths of sound waves, any electrons' heat and a film's interfaces are left out.", "known_error": "It usually reads low, and it failed its check on changes. For about 35 chalcogenide glasses and films at room temperature, it gave a median of about 0.75 of the measured value, and 0.6 to 1.15 for eight in ten. Most bulk selenides read about 0.7, as did Ge₂Sb₂Te₅, the best-measured film, while one laboratory's films and two Te-rich glasses mostly read high. It followed the changes among bulk Ge–Ga–Se glasses, but among like tellurides it did worse than assuming none. Other temperatures are unchecked, and many such glasses soften or crystallise below 600 K.", "numerical_tests": "In tests on about ten chalcogenide cells, another k-point moved the value at 300 K by up to 4%, and the recommended 500 eV by about 1% at most. Leaving out the Born charges' forces lowered it by 2 to 6%. VASP's force constants, with our own sum, gave 7% more in one cell. Twice the atoms moved GeSe₂'s by −1 ± 3%.", "at_300_k_w_per_m_k": 0.143, "its_standard_error_over_the_cells": 0.005, "by_cell_at_300_k_w_per_m_k": {"1": 0.15, "2": 0.133, "3": 0.155, "4": 0.133, "5": 0.157, "6": 0.129}, "thermal_diffusivity_at_300_k_mm2_per_s": 0.107, "by_temperature_w_per_m_k": {"100 K": 0.132, "150 K": 0.138, "200 K": 0.141, "250 K": 0.142, "300 K": 0.143, "400 K": 0.144, "500 K": 0.144, "600 K": 0.144}}, "minimum_thermal_conductivity": {"method": "Cahill and Pohl's formula, for comparison, with the speeds of sound from Voigt's averages of VASP's r²SCAN+rVV10 elastic constants. For those a learned potential proposed how the ions follow a strain.", "known_error": "It reads high. For about 35 chalcogenides, the value at 300 K was a median 1.3 times the measured one, and 1.1 to 2.1 for eight in ten. Such cells' Young's moduli average about 14% under the measured ones, so the speeds are probably a little low.", "longitudinal_and_transverse_speeds_km_per_s": [2.22, 1.19], "at_300_k_w_per_m_k": 0.27, "at_high_temperature_w_per_m_k": 0.27}, "thermodynamics": {"method": "Our harmonic sums over the same r²SCAN+rVV10 modes of our DFT code, at constant volume.", "known_error": "They weren't checked against measurements. They leave out anharmonicity, expansion, the glass transition and the configurational entropy.", "heat_capacity_j_per_g_k": {"100 K": 0.241, "150 K": 0.288, "200 K": 0.313, "250 K": 0.327, "300 K": 0.336, "400 K": 0.345, "500 K": 0.35, "600 K": 0.353}, "vibrational_entropy_at_300_k_j_per_k_and_mole_of_atoms": 40.8, "zero_point_energy_mev_per_atom": 29.1}, "vibrations": {"method": "Our sums over the same harmonic r²SCAN+rVV10 modes and Allen–Feldman diffusivities of our DFT code, with the cells pooled. A participation ratio is 1 where all atoms share a mode's energy equally.", "known_error": "They weren't checked against measurements. In four cells of various glasses, VASP's wavenumbers agreed within about 5 cm⁻¹ (root mean square). So small a cell describes the lowest band poorly, and overstates a localised mode's participation ratio.", "columns": ["per cent of the modes", "their mean diffusivity in mm²/s", "per cent of the conductivity at 300 K", "their mean participation ratio at Γ", "per cent of the infrared intensity at Γ, by the Born charges of cells 1, 4 and 5"], "by_wavenumber_per_cm": {"0 to 50": [17.8, 0.279, 49.5, 0.43, 2.5], "50 to 100": [24.7, 0.145, 35.6, 0.41, 8.7], "100 to 150": [15.3, 0.062, 9.2, 0.24, 12.3], "150 to 200": [10.8, 0.031, 3.2, 0.12, 20.1], "200 to 250": [9.4, 0.013, 1.1, 0.07, 11.6], "250 to 300": [7.3, 0.01, 0.7, 0.05, 19.9], "300 to 350": [7.0, 0.009, 0.5, 0.04, 16.7], "350 to 400": [4.7, 0.004, 0.1, 0.03, 4.1], "400 to 450": [1.1, 0.002, 0.0, 0.02, 2.6], "450 to 500": [1.6, 0.0, 0.0, 0.02, 1.1], "500 to 550": [0.2, 0.002, 0.0, 0.03, 0.2], "550 to 600": [0.1, 0.0, 0.0, 0.02, 0.2]}}, "run_times": ["r²SCAN+rVV10 relaxation, perturbation theory with a field and Allen–Feldman sums in our DFT code, 3 runs (96 to 104 atoms): 877 to 1,148 s each on 16 vCPUs (AMD EPYC).", "r²SCAN+rVV10 relaxation, perturbation theory and Allen–Feldman sums in our DFT code, 3 runs (96 to 104 atoms): 678 to 1,015 s each on 16 vCPUs (AMD EPYC)."]}